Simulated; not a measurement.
{"material": "P-3m1 NiTe₂(0001) on P6₃/mmc Er(10-11)", "family": "joints between two conductors", "design": {"substrate": "Er", "film": "NiTe2", "fit": 1}, "method": "One abrupt interface between two stoichiometric slabs in vacuum, at 0 K, with the film strained to the substrate. Indices are on the axes of each space group's standard setting. Each crystal was relaxed beforehand in r²SCAN+rVV10 in VASP. The learned potential PET-MAD ranked its faces and endings, and with D3 chose the arrangement, and but for magnetic metals and some other magnets set the film's thinning and inner displacements and each slab's far face, which DFT holds as they are. r²SCAN+rVV10 in our DFT code (PAW, 480 eV, dipole correction) relaxed up to 6 Å on each side of the interface, and the same atoms of each slab alone, for up to three pairs of endings. The values are those of the pair with the highest work of separation less the cost of its two cuts, which is the potential's less what the bare slabs gain in DFT.", "check_against_measurements": {"summary": "The works were compared with published values for 30 pairs. The 6 pairs of solid elements, whose values rest on estimated surface energies, were 0.27 J/m² off (root mean square), but the 24 of a metal on a carbide, nitride or boride, mostly measured as liquid drops and then raised by 28% (the median by which the solid metals' calculated surface energies exceed their liquids' measured surface tensions), were 1.3 J/m² too high on average, and their differences hardly beat predicting none (1.15 against 1.26 J/m²). The work functions of 41 faces, nearly all of elements, were 0.31 eV off, and 0.11 eV too low on average. Works between other compounds, and the distance, are unchecked. About a fifth of the library was added after this comparison: most of its magnets, ordered alloys and semimetals, every crystal of over 24 atoms, and those with Pr, Nd or a noble gas.", "properties": {"work of separation": {"bar": "missed, with an error in a change of 1.18 J/m², against a bar of 0.45 and 1.44 for predicting no change", "least_change_taken_as_resolved": "1.45 J/m²"}, "contact potential": {"bar": "missed, with an error in a change of 0.41 eV, against a bar of 0.30 and 0.82 for predicting no change", "least_change_taken_as_resolved": "0.45 eV"}}}, "known_limit": "Where our DFT code holds a lanthanide's 4f shell in the core, it uses pslibrary's PAW files with an added f projector. That projector was set by agreement with VASP, so a repeat in VASP isn't wholly independent.", "warnings": ["The 4f electrons of Er are held in the core, as for a trivalent atom, by pslibrary's PAW files with an added f projector that was set by agreement with VASP.", "Nothing tests how far the two crystals would react in time, or whether this interface could be grown. Other faces, endings or oxygen contents can give very different values."], "caution": "Some of these results are doubtful; see the notes after them.", "substrate": {"formula": "Er", "space_group": "P6_3/mmc", "lattice_lengths_A": [3.568, 3.568, 5.516], "face": "(10-11)", "cells_in_the_ending": 1, "outer_planes_before_relaxing": "Er, Er at 0.4 Å, Er at 2.7 Å", "bare_work_function_eV": 3.31}, "film": {"formula": "NiTe2", "space_group": "P-3m1", "lattice_lengths_A": [3.849, 3.849, 5.288], "face": "(0001)", "cells_in_the_ending": 1, "outer_planes_before_relaxing": "Te, Ni at 1.3 Å, Te at 2.6 Å", "on_the_relaxed_bare_face": "each element's outermost atom lies at a depth of 0.0 Å for Te and 1.3 Å for Ni", "note": "The lattice lengths are the unstrained crystal's, and the bare levels the strained film's.", "bare_work_function_eV": 4.68}, "fit": "7 cells of NiTe₂(0001) on 4 of Er(10-11), with [1-100] along [2-1-1-3], in 90.3 Å² and 103 atoms; the film is strained by +3.1% and −2.5% in the plane and −0.1% along its normal", "values": {"work_of_separation_J_per_m2": 2.6, "shortest_distance_across_A": 2.89, "contact_potential_eV": 1.37}, "standard_errors": {}, "definitions": {"work_of_separation_J_per_m2": "The energy to part the interface into two relaxed slabs, with the film still strained.", "shortest_distance_across_A": "The shortest distance between an atom of the substrate and one of the film.", "contact_potential_eV": "The film's work function less the substrate's, on the bare faces that join."}, "search": ["the learned potential PET-MAD, with D3's dispersion, relaxed 32 placings, and has a work of separation of 2.67 J/m² for this one", "Er ends, before relaxing and in one cell of its face, in Er, Er at 0.4 Å, Er at 2.7 Å", "NiTe₂ ends, before relaxing and in one cell of its face, in Te, Ni at 1.3 Å, Te at 2.6 Å", "the potential has no spin, and was given Y in place of Er"], "other_endings": [], "bonding": "shortest distance across 2.89 Å (Te–Er, the film's atom first); contacts within 1.17 times their covalent radii and 0.7 Å of both atoms' shortest: Te–Er 26.6 per nm² at 2.89–3.41 Å, Ni–Er 5.5 per nm² at 2.98–3.47 Å", "structure": {"cell_A": [[1.784, 6.323, 0.0], [-12.49, 6.323, 0.0], [0.0, 0.0, 40.32]], "symbols": "Er Er Er Er Er Er Er Er Er Er Er Er Er Er Er Er Er Er Er Er Er Er Er Er Er Er Er Er Er Er Er Er Er Er Er Er Er Er Er Er Te Ni Te Te Ni Te Te Ni Te Te Ni Te Te Ni Te Te Ni Te Te Ni Te Te Ni Te Te Ni Te Te Ni Te Te Ni Te Te Ni Te Te Ni Te Te Ni Te Te Ni Te Te Ni Te Te Ni Te Te Ni Te Te Ni Te Te Ni Te Te Ni Te", "substrate_atoms": 40, "positions_from_the_learned_potential_A": [[-8.92, 7.34, 6.56], [-8.92, 10.73, 6.99], [-7.14, 8.82, 9.2], [-8.92, 5.89, 9.67], [-8.92, 10.33, 12.04], [-7.14, 7.42, 12.49], [-8.89, 5.53, 14.85], [-8.93, 8.93, 15.35], [-7.04, 7.0, 17.57], [-7.16, 10.36, 18.08], [-5.35, 7.34, 6.56], [-7.14, 4.41, 6.99], [-3.57, 8.82, 9.2], [-5.35, 5.89, 9.67], [-7.14, 4.0, 12.04], [-3.57, 7.42, 12.49], [-5.3, 5.52, 14.92], [-5.35, 8.93, 15.32], [-3.36, 7.06, 17.76], [-5.49, 4.17, 18.35], [0.0, 1.02, 6.56], [-0.0, 4.41, 6.99], [-10.7, 8.82, 9.2], [-10.71, 12.21, 9.67], [0.0, 4.0, 12.04], [-10.71, 7.42, 12.49], [-10.63, 11.84, 14.74], [-0.02, 2.61, 15.29], [-10.84, 6.81, 17.63], [-11.26, 10.43, 19.55], [-1.78, 7.34, 6.56], [-3.57, 4.41, 6.99], [-1.78, 2.49, 9.2], [-1.79, 5.89, 9.67], [-3.57, 4.0, 12.04], [-1.78, 1.09, 12.49], [-1.88, 5.44, 14.76], [-3.59, 2.5, 15.19], [-0.02, 6.52, 17.27], [-2.1, 3.57, 18.03], [-6.84, 5.93, 33.76], [-5.18, 4.44, 32.44], [-4.55, 6.57, 31.17], [-6.67, 6.01, 28.44], [-5.03, 4.52, 27.14], [-4.41, 6.64, 25.84], [-6.57, 6.07, 23.26], [-5.14, 4.52, 21.78], [-5.23, 6.74, 20.06], [-7.86, 9.55, 33.76], [-6.2, 8.06, 32.44], [-7.36, 3.86, 31.17], [-7.69, 9.62, 28.44], [-6.05, 8.13, 27.14], [-7.21, 3.93, 25.84], [-7.62, 9.59, 23.35], [-5.97, 8.18, 22.1], [-7.4, 3.94, 20.75], [0.81, 4.13, 33.76], [-10.03, 8.96, 32.44], [-9.4, 11.08, 31.17], [0.98, 4.2, 28.44], [-9.87, 9.03, 27.14], [-9.25, 11.15, 25.84], [0.84, 4.26, 22.54], [-9.56, 9.34, 21.77], [-8.76, 11.6, 20.53], [-10.66, 6.84, 33.76], [-9.01, 5.35, 32.44], [-8.38, 7.47, 31.17], [-10.49, 6.91, 28.44], [-8.85, 5.42, 27.14], [-8.23, 7.54, 25.84], [-10.32, 7.29, 23.05], [-8.74, 5.5, 22.21], [-8.99, 8.32, 19.4], [-3.01, 5.03, 33.76], [-1.36, 3.54, 32.44], [-0.73, 5.66, 31.17], [-2.84, 5.11, 28.44], [-1.2, 3.61, 27.14], [-0.58, 5.73, 25.84], [-2.92, 5.05, 22.96], [-1.44, 3.52, 21.39], [-1.42, 5.72, 19.91], [-2.0, 1.42, 33.76], [1.44, 6.25, 32.44], [0.29, 2.05, 31.17], [-1.82, 1.49, 28.44], [1.6, 6.32, 27.14], [0.44, 2.12, 25.84], [-1.64, 1.47, 22.96], [-12.41, 6.47, 21.78], [-0.38, 1.58, 19.59], [-4.03, 8.64, 33.76], [-2.38, 7.15, 32.44], [-3.53, 2.95, 31.17], [-3.86, 8.72, 28.44], [-2.22, 7.23, 27.14], [-3.39, 3.02, 25.84], [-3.72, 8.62, 23.24], [-2.13, 7.17, 21.94], [-3.83, 2.81, 20.38]], "relaxed_positions_A": [[-8.92, 7.34, 6.56], [-8.92, 10.73, 6.99], [-7.14, 8.82, 9.2], [-8.92, 5.89, 9.67], [-8.92, 10.33, 12.04], [-7.14, 7.42, 12.49], [-8.88, 5.57, 14.76], [-8.88, 8.93, 15.14], [-7.07, 7.05, 17.43], [-7.28, 10.43, 17.83], [-5.35, 7.34, 6.56], [-7.14, 4.41, 6.99], [-3.57, 8.82, 9.2], [-5.35, 5.89, 9.67], [-7.14, 4.0, 12.04], [-3.57, 7.42, 12.49], [-5.31, 5.51, 14.84], [-5.37, 8.93, 15.2], [-3.38, 7.11, 17.65], [-5.57, 4.22, 18.13], [0.0, 1.02, 6.56], [-0.0, 4.41, 6.99], [-10.7, 8.82, 9.2], [-10.71, 12.21, 9.67], [0.0, 4.0, 12.04], [-10.71, 7.42, 12.49], [-10.62, 11.85, 14.7], [-0.05, 2.66, 15.17], [-10.8, 6.99, 17.44], [-11.24, 10.44, 19.36], [-1.78, 7.34, 6.56], [-3.57, 4.41, 6.99], [-1.78, 2.49, 9.2], [-1.79, 5.89, 9.67], [-3.57, 4.0, 12.04], [-1.78, 1.09, 12.49], [-1.89, 5.45, 14.67], [-3.61, 2.51, 15.07], [-0.04, 6.58, 17.07], [-2.13, 3.61, 17.82], [-6.83, 5.94, 33.57], [-5.17, 4.45, 32.25], [-4.54, 6.57, 30.98], [-6.66, 6.01, 28.25], [-5.02, 4.52, 26.95], [-4.4, 6.64, 25.65], [-6.6, 6.06, 23.05], [-5.17, 4.5, 21.56], [-5.23, 6.67, 19.91], [-7.85, 9.55, 33.57], [-6.19, 8.06, 32.25], [-7.35, 3.86, 30.98], [-7.68, 9.63, 28.25], [-6.04, 8.13, 26.95], [-7.2, 3.93, 25.65], [-7.62, 9.61, 23.16], [-5.98, 8.17, 21.9], [-7.43, 3.92, 20.49], [0.82, 4.13, 33.57], [-10.02, 8.96, 32.25], [-9.39, 11.09, 30.98], [0.99, 4.21, 28.25], [-9.86, 9.04, 26.95], [-9.24, 11.16, 25.65], [0.81, 4.28, 22.29], [-9.58, 9.37, 21.6], [-8.79, 11.64, 20.33], [-10.65, 6.84, 33.57], [-9.0, 5.35, 32.25], [-8.37, 7.47, 30.98], [-10.48, 6.92, 28.25], [-8.84, 5.42, 26.95], [-8.22, 7.54, 25.65], [-10.33, 7.29, 22.85], [-8.76, 5.48, 22.0], [-8.94, 8.33, 19.33], [-3.0, 5.03, 33.57], [-1.35, 3.54, 32.25], [-0.72, 5.67, 30.98], [-2.83, 5.11, 28.25], [-1.19, 3.62, 26.95], [-0.57, 5.74, 25.65], [-2.94, 5.04, 22.71], [-1.48, 3.5, 21.19], [-1.38, 5.71, 19.69], [-1.98, 1.42, 33.57], [1.45, 6.25, 32.25], [0.3, 2.05, 30.98], [-1.81, 1.5, 28.25], [1.61, 6.33, 26.95], [0.45, 2.12, 25.65], [-1.68, 1.48, 22.77], [-12.43, 6.5, 21.58], [-0.39, 1.64, 19.38], [-4.02, 8.65, 33.57], [-2.37, 7.16, 32.25], [-3.52, 2.96, 30.98], [-3.85, 8.72, 28.25], [-2.21, 7.23, 26.95], [-3.38, 3.03, 25.65], [-3.72, 8.63, 22.99], [-2.13, 7.17, 21.71], [-3.88, 2.81, 20.08]], "largest_force_eV_per_A": 0.027}, "notes_on_the_results": {"warnings": ["The joined cell has rearranged, moving an atom of Er in Er by 1.6 Å and an atom of Te in NiTe₂ by 1.5 Å, and another search could end elsewhere.", "The crystals have begun to react or mix, and the values include that. These atoms have lost at least half of their shortest bonds to their own crystal, and are bonded to the other: 1 Te of NiTe₂ (from Ni to Er)."]}, "run_times": ["structure search with the learned potential PET-MAD and D3 (103 atoms): 161 s on 16 vCPUs (Intel Xeon).", "r²SCAN+rVV10 relaxation of a slab in our DFT code, 3 runs (40 to 103 atoms): 74 to 946 s each on 16 vCPUs (AMD EPYC, Intel Xeon).", "r²SCAN+rVV10 single point of a slab in our DFT code, 3 runs (40 to 103 atoms): 46 to 285 s each on 16 vCPUs (AMD EPYC, Intel Xeon)."]}